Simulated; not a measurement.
{"material": "amorphous Ge₄₉Sb₂₁Te₃₀", "family": "selector and phase-change alloys", "design": {"base": "Ge", "second": "Te", "second_percent": 30, "third": "Sb", "third_percent": 21, "fourth": null, "fourth_percent": 0}, "nominal_atomic_percent": {"Ge": 49.0, "Sb": 21.0, "Te": 30.0}, "method": "One cell of this glass, which learned potentials quenched from the melt and DFT then relaxed. One cell's values scatter about the glass's. The melts were cooled under a load, which was chosen to bring six trial glasses near their measured densities. So fast a quench leaves more disorder than a real glass has, and the composition may really crystallise or unmix. VASP then calculated the cells in r²SCAN+rVV10 at one k-point, without spin. A cell counts as relaxed if no force is over 0.15 eV/Å. A learned potential proposes how the ions follow a strain or a field, and directions in which it slides are pinned. That can leave one cell's modulus a fifth too high. The moduli are Voigt's averages, an upper bound. Neighbours are counted within 0.4 Å of the sum of their covalent radii but not across four-membered rings, and their means are over the atoms. The mean bond length averages each kind of bond's median. The formation energy is from the elements' crystals and molecules, whose runs had their own cutoff and k-meshes, with no correction. The electrons' responses are plain r²SCAN's. The spectrum is of independent electrons on a finer mesh, with the empty bands raised by HSE06's shift. Tauc's line is fitted where α is 100,000 to 400,000 per cm. The index is at 1550 nm, from that spectrum alone. The index leaves out the defects' absorption, below the Tauc gap or under 0.25 eV in r²SCAN. A nearly gapless cell's index can be a fifth from the others'.", "check_against_measurements": {"summary": "Against measurements on chalcogenide films and glasses, this method's mean error, and its root-mean-square error in a change, were: density 3% low and 4% (32 cases, and 1 with no value); Young's modulus 14% low and 20% (32 cases); index 7% high and 11% (18 cases); dielectric constant κ 4% high and 24% (8 cases, and 2 with no value); Tauc gap 22% low and 29% (27 cases). Over amorphous materials of all sorts, they were 1% high and 2% for 50 bond lengths, and 1% high and 13% for 53 coordination numbers. Between like materials the Tauc gap did no better than predicting no change. There were too few cases to judge dielectric constant κ. No formation energy or thermal conductivity was compared.", "properties": {"density": {"bar": "met", "least_change_taken_as_resolved": "10%"}, "Young's modulus": {"bar": "missed, with an error in a change of 20%, against a bar of 13% and 44% for predicting no change", "least_change_taken_as_resolved": "22%"}, "refractive index": {"bar": "missed, with an error in a change of 11%, against a bar of 3.5% and 22% for predicting no change", "least_change_taken_as_resolved": "13%"}, "mean bond length": {"bar": "missed, with an error in a change of 2.7% among films, against a bar of 2% and 22% for predicting no change", "least_change_taken_as_resolved": "4%"}, "mean coordination number": {"bar": "missed, with an error in a change of 13% (15% among films), against a bar of 10% and 69% for predicting no change", "least_change_taken_as_resolved": "17%"}}, "failed": {"Tauc gap, between like materials": "an error in a change of 29%, against a bar of 9% and 24% for predicting no change"}}, "atoms_in_the_cell": {"Ge": 51, "Sb": 22, "Te": 31}, "density_g_per_cm3": 5.647, "youngs_modulus_gpa": 42.981, "mean_coordination": 3.25, "mean_bond_length_angstrom": 2.647, "formation_energy_ev_per_atom": 0.104, "refractive_index": 4.94, "bulk_modulus_gpa": 28.745, "shear_modulus_gpa": 17.181, "hse06_gap_between_levels_at_gamma_ev": 0.295, "failures": ["It gave no response to a field. Its gap in r²SCAN is under 0.25 eV, which is too narrow for a finite field."], "structure_from_the_learned_potential": {"cubic_cell_side_angstrom": 14.46, "positions_angstrom": {"Ge": [[4.771, 1.047, 8.499], [2.249, 3.262, 3.665], [14.112, 3.882, 13.37], [11.593, 2.767, 1.319], [13.012, 1.129, 8.703], [10.168, 13.734, 5.836], [13.869, 3.891, 6.228], [6.218, 8.931, 1.794], [11.968, 4.711, 12.348], [3.101, 6.595, 2.0], [0.707, 2.359, 7.806], [5.844, 14.259, 10.41], [12.386, 2.403, 5.012], [11.885, 7.727, 5.776], [4.054, 6.989, 4.353], [13.587, 0.564, 3.822], [3.659, 3.408, 5.68], [3.498, 12.18, 2.088], [8.052, 7.505, 5.862], [12.091, 13.566, 0.162], [1.494, 0.923, 3.317], [6.19, 0.389, 6.479], [9.217, 0.857, 9.671], [11.69, 11.851, 5.579], [7.666, 2.256, 5.998], [10.684, 3.456, 3.47], [13.74, 10.32, 11.252], [4.417, 3.392, 9.415], [11.039, 9.725, 4.485], [0.967, 6.802, 0.726], [14.228, 11.367, 2.496], [6.047, 4.076, 5.744], [2.869, 1.42, 6.961], [11.308, 1.252, 6.851], [9.402, 2.473, 7.78], [1.275, 12.412, 6.05], [9.839, 14.411, 3.523], [2.659, 14.221, 5.175], [11.697, 7.753, 9.977], [13.759, 12.645, 4.586], [11.5, 0.054, 10.454], [11.811, 0.472, 2.134], [10.838, 12.217, 9.7], [2.692, 10.472, 6.835], [14.375, 12.77, 0.437], [13.301, 6.246, 1.958], [12.146, 0.744, 12.745], [14.171, 10.647, 8.866], [4.273, 10.357, 10.763], [12.017, 11.079, 7.857], [9.41, 6.314, 1.05]], "Sb": [[3.088, 11.422, 12.981], [6.457, 7.723, 9.893], [9.461, 5.205, 7.82], [10.259, 11.578, 0.232], [4.932, 13.187, 4.235], [14.028, 3.655, 1.498], [0.675, 5.35, 4.425], [1.191, 8.578, 7.971], [8.396, 0.357, 0.358], [6.474, 6.06, 12.967], [8.382, 2.18, 3.439], [6.546, 6.101, 4.051], [8.216, 12.831, 9.353], [10.421, 2.722, 13.369], [0.453, 12.458, 12.262], [2.114, 14.275, 0.95], [7.815, 12.668, 6.564], [8.352, 12.629, 2.227], [2.027, 9.958, 2.448], [2.717, 5.847, 6.389], [5.778, 1.355, 14.379], [12.387, 5.567, 7.786]], "Te": [[3.691, 4.085, 1.672], [12.614, 3.58, 9.827], [11.658, 6.739, 14.16], [10.206, 6.032, 3.594], [8.47, 9.577, 4.119], [5.571, 11.381, 0.625], [5.122, 1.106, 2.713], [8.696, 13.059, 12.719], [0.179, 1.513, 12.413], [7.364, 1.902, 11.225], [4.27, 11.772, 8.512], [10.494, 8.967, 7.807], [5.955, 5.126, 8.17], [1.032, 9.241, 14.242], [4.53, 7.632, 0.031], [7.661, 4.393, 0.428], [14.421, 7.851, 11.539], [12.191, 9.745, 2.11], [6.76, 10.076, 11.514], [1.821, 4.04, 9.494], [4.273, 9.605, 4.872], [14.301, 8.779, 5.435], [9.491, 6.157, 10.502], [8.32, 8.522, 0.124], [1.677, 5.458, 13.02], [6.572, 9.084, 7.447], [0.475, 13.134, 8.455], [4.132, 14.2, 12.5], [11.096, 10.252, 11.489], [4.658, 3.928, 12.008], [3.554, 7.907, 10.296]]}}, "structure_relaxed_by_dft": {"cubic_cell_side_angstrom": 14.487, "positions_angstrom": {"Ge": [[4.818, 1.099, 8.47], [2.338, 3.231, 3.694], [14.236, 3.927, 13.217], [11.695, 2.848, 1.28], [13.102, 0.982, 8.692], [10.147, 13.804, 5.759], [13.881, 3.821, 6.273], [6.258, 8.92, 1.732], [11.916, 4.651, 12.336], [3.173, 6.477, 1.935], [0.715, 2.311, 7.821], [5.962, 14.384, 10.437], [12.417, 2.388, 5.009], [11.818, 7.732, 5.793], [4.042, 6.892, 4.313], [13.628, 0.589, 3.794], [3.768, 3.407, 5.685], [3.493, 12.242, 2.035], [8.111, 7.577, 5.782], [12.15, 13.638, 0.151], [1.544, 0.89, 3.385], [6.441, 0.739, 6.427], [9.21, 0.841, 9.696], [11.619, 11.866, 5.553], [7.974, 2.582, 6.021], [10.815, 3.574, 3.427], [13.601, 10.389, 11.379], [4.377, 3.44, 9.475], [11.036, 9.742, 4.421], [1.022, 6.74, 0.706], [14.264, 11.403, 2.544], [6.141, 4.21, 5.826], [2.884, 1.401, 6.951], [11.379, 1.197, 6.848], [9.59, 2.527, 7.89], [1.097, 12.401, 6.154], [9.888, 0.056, 3.455], [2.552, 14.131, 5.28], [11.784, 7.93, 10.011], [13.694, 12.706, 4.613], [11.483, 0.011, 10.455], [11.873, 0.555, 2.09], [10.767, 12.233, 9.659], [2.571, 10.452, 6.873], [14.434, 12.821, 0.473], [13.387, 6.185, 1.913], [12.159, 0.735, 12.722], [14.013, 10.562, 8.942], [4.229, 10.432, 10.792], [11.916, 11.053, 7.837], [9.506, 6.473, 1.002]], "Sb": [[3.067, 11.453, 13.021], [6.573, 7.858, 9.805], [9.594, 5.214, 8.002], [10.287, 11.674, 0.22], [4.642, 12.795, 4.399], [14.177, 3.624, 1.329], [0.699, 5.29, 4.494], [1.049, 8.512, 7.967], [8.088, 0.413, 0.276], [6.517, 6.061, 12.855], [8.504, 2.332, 3.424], [6.547, 6.128, 4.031], [8.156, 12.825, 9.231], [10.401, 2.687, 13.434], [0.428, 12.498, 12.302], [2.133, 14.385, 0.976], [7.731, 12.834, 6.371], [8.383, 12.751, 2.174], [2.085, 10.021, 2.517], [2.742, 5.81, 6.418], [5.267, 0.967, 0.187], [12.521, 5.539, 7.897]], "Te": [[3.764, 3.927, 1.633], [12.352, 3.379, 9.829], [11.774, 6.78, 14.119], [10.215, 6.144, 3.594], [8.446, 9.659, 4.02], [5.595, 11.399, 0.628], [5.52, 0.881, 3.832], [8.585, 13.036, 12.755], [0.163, 1.53, 12.258], [7.468, 1.979, 11.3], [4.154, 11.813, 8.515], [10.341, 8.927, 7.849], [6.079, 5.102, 8.322], [1.079, 9.22, 14.303], [4.564, 7.587, 14.411], [7.843, 4.515, 0.334], [14.436, 7.947, 11.701], [12.282, 9.737, 2.09], [6.744, 10.177, 11.502], [1.742, 4.135, 9.414], [4.201, 9.476, 4.894], [14.299, 8.739, 5.41], [9.856, 6.105, 10.814], [8.315, 8.606, 14.463], [1.796, 5.501, 12.98], [6.546, 9.232, 7.326], [0.388, 13.06, 8.604], [4.047, 14.284, 12.385], [10.927, 10.261, 11.507], [4.731, 3.825, 12.087], [3.708, 7.909, 10.29]]}}, "run_times": ["melt and quench on a learned NEP in LAMMPS, and an anneal on PET-MAD-S 1.6, 6 runs (96 to 104 atoms): 776 to 1,447 s each on 4 vCPUs (AMD EPYC, Intel Xeon).", "r²SCAN+rVV10 relaxation in VASP, 6 runs (96 to 104 atoms): 369 to 1,483 s each on 16 vCPUs (AMD EPYC, Intel Xeon).", "a step, with no result, 4 runs: 43 to 144 s each on 16 vCPUs (AMD EPYC, Intel Xeon).", "r²SCAN+rVV10 elastic constants in VASP, 6 runs (96 to 104 atoms): 675 to 1,615 s each on 16 vCPUs (AMD EPYC, Intel Xeon).", "HSE06 levels in VASP, 4 runs (96 to 104 atoms): 143 to 327 s each on 16 vCPUs (AMD EPYC).", "r²SCAN optical spectrum in VASP, 4 runs (96 to 104 atoms): 375 to 731 s each on 16 vCPUs (AMD EPYC)."]}